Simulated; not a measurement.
{"formula": "K3ClF6", "space_group": "P2_1/c", "property": "relaxed structure and formation energy", "method": {"name": "r²SCAN", "program": "dft", "known_error": "On oxides and halides in our tests, it missed measured formation enthalpies by 0.07 eV per atom and volumes by 1% on average. Its competing phases and elements may have used any of our builds. Put on one zero, their energies agreed within 0.13 meV per atom in nine of ten, but about one magnetic run in fifty ended in another state."}, "notes": ["The hull is built from a list of measured and predicted phases of these elements, in the same method. Most of those were relaxed by a learned potential and then loosely by DFT, which in a few left the potential's cell as it was.", "A label such as K1 counts that element's sites, in the structure's order.", "The formation energy is relative to bcc K, Cl₂ molecules and F₂ molecules.", "Our list of phases has no other structure of this formula, so none was compared.", "The gap of a halide in r²SCAN is typically 25 to 35% too narrow, by our tests."], "structure": {"cell": {"a": 4.155, "b": 6.807, "c": 13.551, "beta": 104.02}, "sites": [["K", "2a", 0, 0, 0], ["K", "4e", 0.2062, 0.1556, 0.7318], ["Cl", "2d", 0.5, 0, 0.5], ["F", "4e", 0.1469, 0.1223, 0.418], ["F", "4e", 0.2336, 0.5149, 0.6886], ["F", "4e", 0.3936, 0.7289, 0.9297]], "relaxed_in": "r²SCAN", "before_relaxation": {"source": "a calculated one from the Alexandria database", "space_group": "P2_1/c", "cell": {"a": 4.239, "b": 6.98, "c": 14.147, "beta": 107.43}, "sites": [["K", "2a", 0, 0, 0], ["K", "4e", 0.1991, 0.1636, 0.7404], ["Cl", "2d", 0.5, 0, 0.5], ["F", "4e", 0.1375, 0.112, 0.4127], ["F", "4e", 0.2329, 0.5118, 0.6878], ["F", "4e", 0.3932, 0.7329, 0.9369]]}}, "values": {"formation_energy_eV_per_atom": -2.06, "energy_above_hull_meV_per_atom": 39, "cohesive_energy_eV_per_atom": 2.97, "band_gap_eV": 3.3, "gap_is_direct": false, "least_direct_gap_eV": 3.32, "density_g_per_cm3": 2.38, "volume_Å3_per_atom": 18.59, "magnetic_order": "none", "dimensions_of_bonding": 3, "is_polar": false, "nearest_neighbours_Å": {"Cl–F": 1.81, "K–F": 2.51}, "neighbours": {"K1": "8 F at 2.51 to 3.08 Å", "K2": "7 F (3 at 2.51 to 2.53 and 4 at 2.90 to 3.09 Å)", "Cl": "4 F (2 at 1.81 and 2 at 1.82 Å)", "F1": "1 Cl at 1.81 Å and 3 K (1 at 2.90, 1 at 2.92 and 1 at 3.00 Å)", "F2": "4 K (2 at 2.51, 1 at 2.52 and 1 at 2.53 Å)", "F3": "1 Cl at 1.82 Å and 4 K at 2.78 to 3.09 Å"}, "shortest_distances_of_other_pairs_Å": {"K–K": 3.85}, "lowest_mixture_of_other_formulas": [{"formula": "KClF4", "space_group": "I4/mcm", "share_of_atoms": 0.6, "formation_energy_eV_per_atom": -1.546, "structure_is_by_analogy": true}, {"formula": "KF", "space_group": "Fm-3m", "share_of_atoms": 0.4, "formation_energy_eV_per_atom": -2.929, "structure_is_from": "the Materials Project"}], "energy_above_that_mixture_meV_per_atom": 39}, "notes_on_the_results": {"notes": ["DFT reaches this structure both by itself and after a learned potential has taken the relaxation's first steps. No distortion of lower symmetry was looked for, except any that an order of spins or orbitals brings, so the crystal may be unstable against one.", "No moments survive from a start with parallel spins.", "The band gap is indirect, from the zone-boundary point k = (0.5, 0, 0) to the zone-boundary point k = (0, 0.5, 0.5). The least direct gap lies at the zone-boundary point k = (0.5, 0, 0). Here k is in the reciprocal axes of the conventional cell."]}, "run_times": {"relaxation_and_ground_state": ["The learned potential PET-MAD, first guess at the structure, which DFT may not use (20 atoms): 9 s on 4 vCPUs (Intel Xeon).", "r²SCAN single point, 2 runs (20 atoms, 24 k-points, spin-polarised): 28 to 29 s each on 4 vCPUs (Intel Xeon).", "r²SCAN single point (20 atoms, 112 k-points): 11 s on 16 vCPUs (Intel Xeon).", "r²SCAN relaxation, 2 runs (20 atoms, 6 steps): 10 s (16 k-points) and 11 s (24 k-points) on 16 vCPUs (Intel Xeon).", "r²SCAN single point with band energies, 2 runs (20 atoms, 24 k-points): 13 s (bands at 38 k-points) and 17 s (bands at 81 k-points) on 16 vCPUs (Intel Xeon).", "Together these used 21 vCPU-minutes."]}}